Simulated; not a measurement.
{"material": "amorphous SiO₂/largely crystalline HfO₂ with an oxide layer of 75% Tl and 25% Ti", "family": "dipole layers between amorphous silica and largely crystalline hafnia", "design": {"dopant": "Tl", "codopant": "Ti", "share": 25}, "added_cations_1e14_per_cm2": {"Ti": 1.81, "Tl": 5.44}, "method": "Learned potentials made this structure. NEP89 quenched the two films, and PET-MAD relaxed them, and then, with every mass set to 25 u, melted the middle of the stack at 5000 K, held it at 3200 K for 4.5 ps, cooled it to 1400 K in 9 ps and then to 100 K, and relaxed it. r²SCAN at 500 eV (PAW, Γ point, dipole correction) then relaxed it for up to 12 steps, towards 0.12 eV/Å. Atoms tagged 0 stayed where the potentials put them, and those tagged 2 moved as one body. The undoped stacks' and crystalline oxides' values were calculated beforehand in the DFT code, with the same PAW files. A threshold shift is the vacuum step of a blank, which is the same stack with a layer of HfO₂, less this stack's.", "check_against_measurements": "This method missed its check: for six elements, differences between mean shifts were 0.32 V off, where 0.25 was allowed and predicting no change gives 0.44. That supports a large change's direction, and not its size. The other quantities are unchecked. Measured with Ti alone, in other stacks: about +0.25 V for 1 nm of its oxide (Maeng et al., Applied Physics Letters 96, 082905, 2010). No measured shift was compared for Tl.", "limits": "There is no silicon channel, gate metal or fixed charge, and the layer was put at the interface by hand. The potentials have no explicit long-range electrostatics. PET-MAD's energies favour large dipoles more than r²SCAN's do, so it probably exaggerates differences between layers. The slab's free faces can set its gap. The melt's height is fixed by an assumed volume for each oxide, which the added thickness mostly repeats.", "note": "This is one small glass. Its step scatters from glass to glass by 0.6 to 1.2 V, depending on the layer, so only the mean of many is a prediction. A state's shares are as the DFT code divides it among the atoms, and another division would give other shares.", "zero_of_the_shifts": "The blank only adds HfO₂ to HfO₂, which should shift nothing, yet its vacuum step lies 0.26 ± 0.05 V from that of the stack with no layer, for an unknown cause. So the zero of these shifts is unsure by about that much, and those from the blank were mostly more negative than the measured ones.", "threshold_shift_of_all_cells_V": {"mean": -0.962, "standard_error": 0.072, "cells": 125, "mean_from_the_stack_with_no_layer": -0.69}, "r2SCAN": {"vacuum_step_hafnia_less_silica_eV": 0.323, "slab_gap_eV": 3.099, "highest_filled_state_shares": {"O": 0.95, "Si": 0.0, "Hf": 0.05, "Tl": 0.0, "Ti": 0.0}, "lowest_empty_state_shares": {"O": 0.23, "Si": 0.02, "Hf": 0.01, "Tl": 0.46, "Ti": 0.29}, "threshold_shift_V": -1.738, "largest_force_left_eV_per_angstrom": 0.12, "dopants": {"Ti": {"effective_coordination_number": 4.42, "oxygen_bond_angstrom": 1.888, "share_of_its_oxygens_on_Si": 0.4, "share_of_its_oxygens_on_Hf": 0.5}, "Tl": {"effective_coordination_number": 2.65, "oxygen_bond_angstrom": 2.537, "share_of_its_oxygens_on_Si": 0.33, "share_of_its_oxygens_on_Hf": 0.75}}, "Si_O_Si_bridges": 43, "oxygens_on_one_Si": 10, "O_O_bonds": 0}, "structure_from_the_learned_potentials": {"cell_angstrom": [10.5, 10.5, 29.0], "elements": "O O O O O Si Si O Si Si Si O Si Si O O O Si O Si Si O O Si Si Si O O O O O Si O O O O O O O O Si O O O Si O O O O O O O O Si O O O Si Si O Si Si Si O Si O Si O O O O O Hf O O O Hf O Hf O O O O O O O Hf O O O Hf Hf O O O O Hf O O O O O O Hf Hf O Hf O Hf O O Hf O O Hf Hf O O Hf O Hf O Hf O Hf O Hf O O Hf O Hf O O Hf O O O O O O O Hf Hf Tl Tl O O Ti O O Tl Ti O Tl Tl Tl O O", "tags": "101011000000111100101101001100010011001110100001010111001011010010110110211222221212112212212221212111111112222111222112211211122212121221211211111111111111111", "positions_angstrom": [[9.366, 7.398, 10.125], [6.463, 9.793, 5.171], [4.108, 4.138, 13.81], [7.145, 3.904, 5.551], [2.214, 2.574, 14.633], [9.471, 0.688, 8.993], [5.062, 9.721, 6.009], [4.737, 3.018, 6.095], [2.286, 0.317, 6.088], [1.471, 7.931, 7.357], [6.609, 5.971, 8.444], [3.157, 4.156, 7.825], [2.592, 6.925, 10.974], [8.532, 6.079, 10.677], [1.24, 8.066, 8.92], [1.899, 5.31, 14.566], [5.326, 6.929, 8.069], [5.747, 4.28, 6.286], [2.57, 0.819, 12.404], [3.699, 2.698, 7.284], [0.171, 8.353, 10.087], [4.614, 1.52, 13.871], [3.79, 0.089, 5.452], [3.902, 2.753, 14.715], [8.681, 3.822, 6.119], [6.807, 9.943, 8.438], [10.167, 9.923, 9.825], [3.783, 7.961, 10.514], [4.597, 8.189, 5.899], [6.177, 4.528, 7.837], [0.676, 4.201, 8.463], [3.746, 1.701, 9.875], [8.748, 3.639, 7.739], [8.982, 10.395, 5.231], [8.352, 6.091, 12.248], [7.002, 6.054, 10.007], [1.889, 9.407, 6.8], [8.011, 6.479, 7.723], [9.818, 2.146, 9.653], [7.832, 0.547, 9.075], [2.172, 4.233, 9.123], [4.516, 2.015, 8.503], [9.324, 4.214, 18.221], [9.978, 0.842, 7.448], [9.97, 1.032, 5.832], [5.452, 10.163, 7.548], [8.366, 7.775, 5.408], [2.474, 2.774, 9.902], [2.732, 6.909, 7.105], [3.55, 0.054, 9.831], [0.962, 0.732, 5.224], [1.203, 7.806, 11.29], [4.618, 1.942, 11.233], [4.198, 0.902, 12.441], [9.45, 2.54, 5.472], [2.49, 1.681, 6.962], [1.866, 3.956, 12.305], [7.912, 9.303, 5.75], [4.545, 9.404, 10.474], [6.032, 9.3, 9.768], [9.066, 6.73, 6.463], [2.76, 4.929, 13.259], [4.341, 6.862, 6.76], [4.889, 5.607, 5.855], [0.373, 9.446, 19.253], [9.337, 5.275, 5.782], [9.738, 3.657, 9.013], [4.806, 9.933, 12.03], [0.046, 7.358, 6.793], [2.414, 5.618, 9.971], [9.237, 4.684, 10.16], [7.828, 9.237, 7.383], [9.539, 9.489, 22.289], [4.227, 4.337, 18.221], [1.354, 4.071, 17.872], [0.152, 0.739, 22.01], [6.87, 7.739, 23.38], [5.719, 2.489, 23.82], [4.28, 2.487, 22.3], [2.911, 9.481, 23.762], [9.428, 9.36, 19.981], [0.467, 5.99, 23.825], [3.836, 7.707, 18.187], [5.72, 5.992, 23.82], [0.71, 0.381, 18.564], [0.115, 5.891, 16.367], [6.871, 4.24, 23.386], [2.91, 5.984, 23.773], [4.112, 9.504, 20.196], [0.152, 4.238, 22.013], [9.536, 2.49, 22.292], [2.595, 7.661, 19.742], [2.874, 0.738, 21.815], [5.4, 4.237, 22.004], [2.911, 2.48, 23.778], [8.733, 1.282, 17.938], [9.538, 5.99, 22.288], [6.622, 2.828, 19.507], [0.467, 2.487, 23.829], [10.349, 1.79, 12.742], [1.485, 2.479, 19.854], [8.422, 0.665, 14.711], [0.844, 8.087, 18.458], [5.253, 6.122, 18.597], [0.796, 4.059, 15.848], [6.308, 7.857, 18.089], [8.708, 2.018, 15.972], [5.401, 7.736, 21.994], [4.282, 5.985, 22.299], [2.877, 7.725, 21.814], [8.158, 2.493, 23.758], [10.457, 6.024, 18.387], [9.151, 2.488, 20.177], [4.001, 6.002, 20.203], [1.619, 7.735, 23.399], [1.618, 4.234, 23.405], [8.127, 4.239, 21.801], [6.91, 2.83, 16.311], [7.874, 4.414, 19.65], [8.127, 0.743, 21.8], [6.868, 0.74, 23.383], [9.304, 6.011, 20.174], [5.158, 9.562, 18.5], [8.158, 9.49, 23.75], [2.782, 4.122, 19.595], [3.926, 2.401, 20.148], [7.576, 1.052, 19.554], [2.875, 4.227, 21.821], [0.468, 9.487, 23.827], [4.284, 9.486, 22.291], [3.441, 0.157, 18.009], [1.62, 0.735, 23.401], [9.499, 3.708, 15.008], [0.155, 7.74, 22.005], [10.464, 2.446, 18.554], [5.72, 9.489, 23.813], [8.159, 5.993, 23.752], [6.71, 6.122, 20.022], [8.129, 7.737, 21.798], [6.842, 9.644, 19.758], [8.868, 7.223, 17.986], [5.398, 0.739, 21.998], [2.669, 0.774, 19.745], [7.852, 7.8, 19.577], [0.748, 7.51, 14.743], [9.243, 10.029, 12.987], [0.247, 2.14, 16.538], [1.571, 5.911, 19.674], [1.477, 2.233, 12.848], [4.313, 2.71, 16.235], [5.984, 0.93, 18.101], [8.239, 3.29, 12.778], [5.695, 2.907, 17.6], [1.595, 9.458, 20.335], [1.931, 0.069, 16.153], [6.306, 6.999, 12.993], [7.933, 5.844, 15.985], [3.104, 6.28, 12.396], [6.645, 4.769, 17.886]]}, "structure_after_r2SCAN": {"cell_angstrom": [10.5, 10.5, 29.0], "elements": "O O O O O Si Si O Si Si Si O Si Si O O O Si O Si Si O O Si Si Si O O O O O Si O O O O O O O O Si O O O Si O O O O O O O O Si O O O Si Si O Si Si Si O Si O Si O O O O O Hf O O O Hf O Hf O O O O O O O Hf O O O Hf Hf O O O O Hf O O O O O O Hf Hf O Hf O Hf O O Hf O O Hf Hf O O Hf O Hf O Hf O Hf O Hf O O Hf O Hf O O Hf O O O O O O O Hf Hf Tl Tl O O Ti O O Tl Ti O Tl Tl Tl O O", "tags": "101011000000111100101101001100010011001110100001010111001011010010110110211222221212112212212221212111111112222111222112211211122212121221211211111111111111111", "positions_angstrom": [[9.339, 7.433, 10.058], [6.463, 9.793, 5.171], [3.642, 4.112, 13.864], [7.145, 3.904, 5.551], [1.764, 2.454, 14.516], [9.463, 0.713, 8.994], [5.062, 9.721, 6.009], [4.737, 3.018, 6.095], [2.286, 0.317, 6.088], [1.471, 7.931, 7.357], [6.609, 5.971, 8.444], [3.157, 4.156, 7.825], [2.519, 6.928, 10.981], [8.543, 6.116, 10.663], [1.231, 8.102, 8.909], [1.332, 5.29, 14.405], [5.326, 6.929, 8.069], [5.747, 4.28, 6.286], [2.351, 0.824, 12.255], [3.699, 2.698, 7.284], [0.144, 8.387, 10.061], [4.246, 1.514, 13.914], [3.79, 0.089, 5.452], [3.413, 2.706, 14.72], [8.681, 3.822, 6.119], [6.807, 9.943, 8.438], [10.153, 9.954, 9.82], [3.742, 7.95, 10.554], [4.597, 8.189, 5.899], [6.177, 4.528, 7.837], [0.676, 4.201, 8.463], [3.714, 1.694, 9.867], [8.748, 3.639, 7.739], [8.982, 10.395, 5.231], [8.407, 6.172, 12.237], [7.002, 6.058, 10.006], [1.889, 9.407, 6.8], [8.011, 6.479, 7.723], [9.811, 2.167, 9.649], [7.822, 0.562, 9.056], [2.168, 4.241, 9.118], [4.516, 2.015, 8.503], [8.717, 4.438, 18.135], [9.978, 0.842, 7.448], [9.97, 1.032, 5.832], [5.452, 10.163, 7.548], [8.366, 7.775, 5.408], [2.458, 2.776, 9.86], [2.732, 6.909, 7.105], [3.523, 0.046, 9.788], [0.962, 0.732, 5.224], [1.142, 7.834, 11.267], [4.514, 1.928, 11.263], [3.964, 0.906, 12.445], [9.45, 2.54, 5.472], [2.49, 1.681, 6.962], [1.532, 3.91, 12.189], [7.912, 9.303, 5.75], [4.494, 9.41, 10.495], [5.996, 9.328, 9.782], [9.066, 6.73, 6.463], [2.341, 4.888, 13.214], [4.341, 6.862, 6.76], [4.889, 5.607, 5.855], [-0.256, 9.666, 19.186], [9.337, 5.275, 5.782], [9.738, 3.678, 9.016], [4.659, 9.958, 12.054], [0.046, 7.358, 6.793], [2.393, 5.645, 9.934], [9.24, 4.725, 10.138], [7.828, 9.237, 7.383], [8.894, 9.719, 22.204], [3.63, 4.548, 18.139], [0.765, 4.26, 17.774], [-0.493, 0.969, 21.925], [6.225, 7.968, 23.295], [5.074, 2.718, 23.734], [3.634, 2.717, 22.215], [2.266, 9.71, 23.677], [8.793, 9.58, 19.896], [-0.178, 6.219, 23.74], [3.216, 7.925, 18.115], [5.074, 6.222, 23.734], [0.074, 0.601, 18.494], [-0.495, 6.06, 16.244], [6.226, 4.469, 23.3], [2.265, 6.213, 23.688], [3.476, 9.734, 20.107], [-0.493, 4.467, 21.928], [8.891, 2.719, 22.207], [1.961, 7.888, 19.661], [2.229, 0.967, 21.729], [4.754, 4.467, 21.918], [2.266, 2.709, 23.693], [8.103, 1.483, 17.857], [8.893, 6.219, 22.203], [6.0, 3.06, 19.418], [-0.178, 2.716, 23.744], [10.019, 1.685, 12.661], [0.848, 2.701, 19.784], [7.765, 0.997, 14.525], [0.215, 8.316, 18.381], [4.625, 6.344, 18.53], [0.178, 4.242, 15.766], [5.695, 8.066, 17.997], [8.07, 2.246, 15.899], [4.756, 7.965, 21.909], [3.637, 6.215, 22.214], [2.232, 7.955, 21.729], [7.513, 2.722, 23.672], [9.845, 6.25, 18.278], [8.512, 2.716, 20.084], [3.355, 6.224, 20.111], [0.974, 7.964, 23.314], [0.972, 4.464, 23.32], [7.482, 4.469, 21.715], [6.284, 3.055, 16.252], [7.263, 4.643, 19.572], [7.482, 0.973, 21.715], [6.223, 0.969, 23.298], [8.674, 6.249, 20.062], [4.525, 9.769, 18.417], [7.513, 9.719, 23.665], [2.154, 4.336, 19.502], [3.294, 2.615, 20.041], [6.944, 1.264, 19.479], [2.23, 4.456, 21.736], [-0.177, 9.716, 23.741], [3.639, 9.715, 22.206], [2.788, 0.333, 17.915], [0.974, 0.965, 23.316], [8.883, 3.884, 14.886], [-0.49, 7.969, 21.92], [9.84, 2.666, 18.48], [5.074, 9.719, 23.728], [7.514, 6.222, 23.667], [6.075, 6.345, 19.949], [7.484, 7.966, 21.712], [6.209, 9.853, 19.68], [8.247, 7.451, 17.879], [4.752, 0.969, 21.913], [2.039, 0.992, 19.66], [7.22, 8.02, 19.5], [-0.27, 7.333, 14.143], [8.457, 10.184, 12.868], [-0.387, 2.345, 16.451], [0.939, 6.13, 19.561], [1.149, 2.164, 12.733], [3.697, 2.73, 16.265], [5.354, 1.145, 18.055], [7.965, 3.283, 12.676], [5.084, 3.113, 17.567], [0.952, 9.682, 20.275], [1.19, 0.05, 16.147], [6.125, 6.78, 12.876], [7.24, 6.226, 16.032], [2.869, 6.223, 12.408], [6.055, 5.028, 17.799]]}, "run_times": ["melt and quench of 2 cells with the learned potential PET-MAD, 64 runs (159 atoms): 1,997 to 5,311 s each on 4 vCPUs (AMD EPYC, Intel Xeon).", "r²SCAN relaxation, 125 runs (159 atoms): 112 to 1,273 s each on 16 vCPUs (AMD EPYC, Intel Xeon).", "HSE06 single point, 4 runs (159 atoms): 459 to 720 s each on 16 vCPUs (AMD EPYC)."]}